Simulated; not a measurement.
{"formula": "LaNi2GeAs", "space_group": "P4/nmm", "property": "electric field gradients and quadrupole couplings", "method": {"name": "r²SCAN", "program": "our DFT code", "known_error": "In our tests on 74 crystals, 83 quadrupole couplings of various elements lay typically 10% from the measured ones, and within 25% four times in five, though small ones can be far off."}, "notes": ["The gradients are for atoms at rest. Vzz is the tensor's principal value of largest size. A coupling is the size of eQVzz/h, for the isotope's tabulated quadrupole moment Q (Stone, IAEA, INDC(NDS)-0833, 2021). A site's number counts its element's sites in the structure's order."], "caution": "Some of these results are doubtful; see the notes after them.", "values": {"sites": {"La": {"Vzz_1e21_V_per_m2": 2.85, "asymmetry": 0.0, "isotope": "139La", "quadrupole_coupling_size_MHz": 14.2, "highest_NQR_line_MHz": 3.04}, "Ni1": {"Vzz_1e21_V_per_m2": 0.72, "asymmetry": 0.0, "isotope": "61Ni", "quadrupole_coupling_size_MHz": 2.83, "highest_NQR_line_MHz": 1.41}, "Ni2": {"Vzz_1e21_V_per_m2": -1.54, "asymmetry": 0.0, "isotope": "61Ni", "quadrupole_coupling_size_MHz": 6.03, "highest_NQR_line_MHz": 3.01}, "Ge": {"Vzz_1e21_V_per_m2": -10.8, "asymmetry": 0.0, "isotope": "73Ge", "quadrupole_coupling_size_MHz": 51.3, "highest_NQR_line_MHz": 8.56}, "As": {"Vzz_1e21_V_per_m2": 3.3, "asymmetry": 0.0, "Vzz_axis": "along c (towards a neighbouring Ni)", "isotope": "75As", "quadrupole_coupling_size_MHz": 24.8, "highest_NQR_line_MHz": 12.4}}}, "structure": {"origin_choice": 2, "cell": {"a": 4.166, "c": 9.728}, "sites": [["La", "2c", 0.25, 0.25, 0.2467], ["Ni", "2a", 0.75, 0.25, 0], ["Ni", "2c", 0.25, 0.25, 0.6232], ["Ge", "2b", 0.75, 0.25, 0.5], ["As", "2c", 0.25, 0.25, 0.872]], "relaxed_in": "r²SCAN", "starting_structure": "a calculated one from the Open Quantum Materials Database"}, "ground_state": {"method": "r²SCAN", "program": "our DFT code", "energy_above_hull_meV_per_atom": 37, "magnetic_order": "none"}, "notes_on_the_results": {"notes": ["By Löwdin's projections, As's p orbital along the axis of Vzz holds 1.27 electrons, and the two across it 1.30 each on average. These counts move charge from anions to cations, so they compare only between sites with like neighbours, and to about 0.03 electron. In our tests an imbalance of under 0.2 electron followed the gradient poorly.", "The gradient at Ni1 and Ni2 is less sure than the known error says. In our repeats of gradients over 0.3 × 10²¹ V/m² that passed our other checks, our DFT code's and VASP's sizes differed by over a quarter at 17 of 48 sites of Ni and 12 of 44 of Ir, against 4% of all others.", "At La, Ni1, Ni2 and Ge, a coarser mesh of k-points may change the gradient by up to a quarter, or by 0.04 × 10²¹ V/m² where it is small."]}, "run_times": {"this_property": ["Our DFT code, r²SCAN single point with electric field gradients, 2 runs (10 atoms): 18 s (1,152 k-points) and 25 s (2,352 k-points) on 16 vCPUs (AMD EPYC).", "Our DFT code, r²SCAN single point (10 atoms, 576 k-points): 35 s on 4 vCPUs (AMD EPYC).", "Together these used 14 vCPU-minutes."]}}